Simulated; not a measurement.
{"material": "amorphous Ge₂₇As₂₀Te₅₃", "nominal_atomic_percent": {"As": 20.0, "Ge": 27.0, "Te": 53.0}, "how_its_cells_were_made": "A learned potential (a NEP) cooled 6 melts of about 100 atoms (starting temperature 1200 K) at 0.7 K/ps, under 0.3 GPa, and another, PET-MAD, annealed them. VASP, in r²SCAN+rVV10 without spin, then relaxed each glass's atoms and volume at 0 K. The melts were cooled under a load, which was chosen to bring six trial glasses near their measured densities. So fast a quench leaves more disorder than a real glass has, and the composition may really crystallise or unmix.", "cell": "Number 5 of 6. One cell's values scatter about the glass's.", "atoms_in_the_cell": {"As": 20, "Ge": 27, "Te": 53}, "structure": {"method": "A learned potential's quench, last relaxed in r²SCAN+rVV10 by our DFT code.", "cubic_cell_side_angstrom": 14.742, "positions_angstrom": {"As": [[9.66, 1.46, 14.48], [6.7, 14.18, 13.45], [9.92, 11.47, 4.0], [14.73, 7.73, 13.5], [1.81, 2.07, 10.83], [9.15, 14.08, 13.31], [5.81, 11.51, 0.8], [13.95, 7.9, 7.16], [13.73, 9.54, 3.1], [2.68, 5.13, 13.66], [6.01, 11.82, 13.01], [2.59, 9.84, 5.06], [1.1, 1.46, 14.53], [7.84, 11.04, 5.35], [1.49, 12.87, 10.21], [6.44, 13.88, 1.16], [8.58, 7.55, 6.15], [7.01, 1.67, 9.42], [12.48, 2.67, 4.74], [3.53, 1.19, 14.01]], "Ge": [[1.45, 5.01, 1.05], [13.87, 4.34, 11.91], [4.36, 3.49, 14.37], [3.33, 11.5, 0.42], [10.33, 1.63, 5.46], [11.5, 3.81, 12.42], [4.33, 14.55, 8.18], [13.11, 14.63, 1.95], [11.58, 4.77, 5.84], [13.64, 7.58, 4.67], [2.14, 0.52, 7.21], [8.47, 6.46, 10.69], [0.29, 5.5, 4.54], [5.26, 6.64, 7.95], [10.76, 0.9, 1.9], [3.81, 12.02, 5.41], [13.43, 11.24, 4.87], [14.01, 11.46, 13.04], [6.12, 6.12, 2.0], [7.53, 5.43, 5.35], [0.95, 4.46, 8.41], [1.16, 3.33, 12.89], [7.79, 8.86, 4.18], [1.38, 10.1, 2.89], [9.94, 11.3, 11.08], [7.81, 5.46, 12.92], [12.98, 11.28, 9.26]], "Te": [[4.99, 5.05, 5.85], [6.52, 3.19, 12.93], [2.27, 6.42, 3.06], [7.06, 8.82, 11.01], [6.67, 7.25, 14.48], [11.2, 6.74, 4.17], [9.66, 12.27, 0.46], [3.29, 3.87, 9.71], [3.37, 12.5, 12.79], [1.25, 2.76, 6.28], [10.9, 7.46, 11.87], [12.58, 5.75, 8.02], [8.86, 0.5, 3.67], [9.17, 3.73, 6.75], [12.41, 9.02, 13.69], [4.93, 3.79, 2.14], [2.62, 14.28, 4.86], [10.98, 14.63, 7.32], [6.79, 5.02, 9.23], [8.34, 5.15, 2.9], [9.64, 9.35, 2.39], [4.29, 11.96, 7.99], [14.67, 6.65, 11.06], [12.5, 12.27, 0.79], [12.06, 1.49, 13.47], [11.5, 3.39, 2.45], [5.44, 8.37, 3.24], [9.46, 0.28, 9.75], [12.15, 12.8, 11.5], [6.06, 12.55, 4.14], [6.37, 0.91, 6.98], [8.63, 10.25, 13.18], [2.6, 8.99, 0.85], [10.18, 5.28, 14.16], [3.37, 7.99, 9.24], [11.23, 10.55, 6.1], [0.68, 10.84, 6.56], [14.02, 2.54, 9.98], [1.54, 6.72, 6.64], [0.48, 10.4, 10.5], [1.01, 2.66, 2.1], [1.44, 12.55, 1.9], [4.6, 7.66, 11.69], [4.21, 0.43, 1.66], [0.27, 14.0, 12.24], [5.14, 0.25, 10.6], [13.17, 13.86, 4.58], [8.28, 12.45, 9.43], [13.81, 5.9, 0.39], [6.58, 8.78, 7.33], [0.06, 14.12, 8.37], [10.21, 3.53, 10.22], [10.98, 9.27, 9.65]]}}, "density": {"method": "The volume that VASP's r²SCAN+rVV10 gave after the learned potential's quench.", "known_error": "It was about 4% under the measured density in 32 chalcogenide glasses and films.", "g_per_cm3": 5.3}, "thermal_conductivity": {"method": "Calculated by the harmonic theory of Allen and Feldman, in r²SCAN+rVV10 without spin, by our plane-wave PAW DFT code. That relaxed the cell's atoms again at its volume, to 0.003 eV/Å, and found its force constants by perturbation theory, at 300 eV and Γ. They were interpolated to 4×4×4 wavevectors. The long-ranged forces of the Born charges are left out in this cell, where the filled and empty levels at that k-point, which may be a defect's, lie within 0.5 eV, and the levels there are smeared by 0.05 eV. A mode's diffusivity sums its couplings to the others by the heat flux, and we gave that sum's delta function a Gaussian's standard deviation of 0.32 meV, which is four spacings of the lower half of the modes. The modes have Bose–Einstein statistics, and the structure is frozen at every temperature. Anharmonicity, the long free paths of sound waves, any electrons' heat and a film's interfaces are left out.", "known_error": "It usually reads low, and it failed its check on changes. For about 35 chalcogenide glasses and films at room temperature, it gave a median of about 0.75 of the measured value, and 0.6 to 1.15 for eight in ten. Most bulk selenides read about 0.7, as did Ge₂Sb₂Te₅, the best-measured film, while one laboratory's films and two Te-rich glasses mostly read high. It followed the changes among bulk Ge–Ga–Se glasses, but among like tellurides it did worse than assuming none. Other temperatures are unchecked, and many such glasses soften or crystallise below 600 K.", "at_300_k_w_per_m_k": 0.136, "along_x_y_and_z_at_300_k_w_per_m_k": [0.149, 0.128, 0.13], "by_temperature_w_per_m_k": {"100 K": 0.127, "150 K": 0.132, "200 K": 0.134, "250 K": 0.135, "300 K": 0.136, "400 K": 0.136, "500 K": 0.136, "600 K": 0.137}}, "run_times": ["r²SCAN+rVV10 relaxation, perturbation theory and Allen–Feldman sums in our DFT code (100 atoms): 1,054 s on 16 vCPUs (AMD EPYC)."]}